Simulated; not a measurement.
{"formula": "Ba3MgIn2", "space_group": "P4/mmm", "property": "Bader charges", "method": {"name": "r²SCAN, with Bader's analysis of the density", "program": "our DFT code", "known_error": "In our tests on over 100 crystals, our DFT code's and VASP's mean charges of an element differed by 0.01 e in the median, and by about 0.3 e at most, in perchlorates, where our DFT code's match a calculation with all the electrons."}, "notes": ["Sites are numbered by element in the order of the structure's list, and are given only where an element's atoms differ by 0.05 e or more.", "A Bader charge is not an oxidation state: in a salt it's usually smaller, and in an alloy it also counts how the atoms share the space.", "Our own script averages the atoms' charges, and gives any maximum of the density on a bond between two like atoms of a non-metal or metalloid to those atoms.", "Electrons between the atoms, as in an electride, count as an atom's unless the density has a maximum there."], "values": {"mean_charges_e": {"Ba": 1.06, "Mg": -0.75, "In": -1.21}, "charges_of_unlike_sites_e": {"Ba1": 1.12, "Ba2": 1.03}, "mean_basin_volumes_Å3": {"Ba": 32.9, "Mg": 46.2, "In": 47.0}}, "structure": {"cell": {"a": 4.281, "c": 13.044}, "sites": [["Ba", "1a", 0, 0, 0], ["Ba", "2g", 0, 0, 0.32], ["Mg", "1d", 0.5, 0.5, 0.5], ["In", "2h", 0.5, 0.5, 0.1626]], "relaxed_in": "r²SCAN", "starting_structure": "a calculated one from the Alexandria database"}, "ground_state": {"method": "r²SCAN", "program": "our DFT code", "energy_above_hull_meV_per_atom": 75, "magnetic_order": "none"}, "run_times": {"this_property": ["Our DFT code, r²SCAN single point with Bader charges (6 atoms, 384 k-points): 15 s on 4 vCPUs (AMD EPYC)."]}}